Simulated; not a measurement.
{"formula": "Ba2Sn3Sb", "space_group": "Fmmm", "property": "plasma frequency and Fermi velocity", "method": {"name": "r²SCAN", "program": "The DFT code and BoltzTraP2 26.3.1", "known_error": "In our tests on 28 metals, its plasma frequencies missed the measured ones by 13% in the median and were mostly too high, most of all in the magnets Fe and FeSn, at 1.7 and 2.6 times the measured."}, "notes": ["BoltzTraP2 interpolated the bands from 613 irreducible k-points. The sums over the Fermi surface are at 300 K, without spin–orbit coupling. The plasma frequency is Drude's, unscreened. All electrons are taken to have one mean free path λ, which isn't calculated. Correlations that make electrons heavier are left out.", "The remaining notes are on the crystal's structure and ground state.", "r²SCAN puts grey tin, the reference for Sn, about 0.1 eV per atom too far below white tin, the metal (against the real difference in Mehl et al., arXiv:2010.07168). So a metal's formation energy can be about 0.1 eV too high for each Sn atom, as our fit to measured intermetallics also finds, with a wide scatter. That changes its energy above the hull only where elemental Sn is a competing phase."], "structure": {"cell": {"a": 9.741, "b": 10.172, "c": 17.798}, "sites": [["Ba", "8f", 0.25, 0.25, 0.25], ["Ba", "8g", 0.2434, 0, 0], ["Sn", "8i", 0, 0, 0.3355], ["Sn", "16m", 0, 0.2464, 0.4175], ["Sb", "8i", 0, 0, 0.168]], "relaxed_in": "r²SCAN", "starting_structure": "a calculated one from the Alexandria database"}, "values": {"plasma_frequency_eV": 3.49, "rms_fermi_velocity_1e5_m_per_s": 6.39, "resistivity_times_mean_free_path_1e-16_ohm_m2": 26.7, "lowest_plasma_frequency_eV": 2.99, "highest_plasma_frequency_eV": 3.81, "resistivity_times_mean_free_path_along_best_axis_1e-16_ohm_m2": 23.1, "resistivity_times_mean_free_path_along_worst_axis_1e-16_ohm_m2": 34.5}, "ground_state": {"method": "r²SCAN", "program": "dft", "energy_above_hull_meV_per_atom": 111, "magnetic_order": "none"}, "notes_on_the_results": {"notes": ["The plasma frequency is 3.81 eV along b, 3.62 along c and 2.99 along a, with a root mean square of 3.49. On their own k-mesh, these sums have 0.42 states per eV and atom at the Fermi level.", "The resistivity times λ is 23.1 × 10⁻¹⁶ Ω m² along b, 24.9 along c and 34.5 along a, with a harmonic mean of 26.7."]}, "run_times": {"this_property": ["r²SCAN single point with band energies, 7 runs (12 atoms, 128 k-points): from 19 s (bands at 42 k-points) to 85 s (bands at 613 k-points) on 16 vCPUs (Intel Xeon), summing to 6.1 min.", "BoltzTraP2, band interpolation and Boltzmann transport, 4 runs (12 atoms, 7 bands): from 4 s (42 irreducible k-points) to 6 s (613 irreducible k-points) on 4 vCPUs (AMD EPYC), summing to 19 s.", "Together these used 99 vCPU-minutes."]}}